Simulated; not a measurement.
{"formula": "SiSe2", "space_group": "P-4m2", "property": "refractive index and optical absorption", "method": {"name": "r²SCAN+rVV10 by independent particles, moved to HSE06's gap, without excitons, local fields, phonons or spin–orbit coupling", "program": "dft", "known_error": "In our tests on 54 crystals with direct gaps over 1.2 eV, it missed the refractive index measured below the gap by 3% on average, while Abbe numbers were about a quarter too high, and absorption near the edge was often only half the measured."}, "notes": ["Local fields would lower the index and the absorption most for light polarised perpendicular to its layers. In our tests on four layered semiconductors, that index less the one within the layers was 0.2 to 0.6 too high, so a large birefringence may be half the real one, and a small one many times too small or of the wrong sign.", "The onsets share the error of HSE06's gap. In our tests on 150 semiconductors to which it gave 1 to 4 eV, HSE06 missed the measured gap by 0.3 eV on average, and was up to about 1 eV too narrow in ionic ones.", "The remaining notes are on the crystal's structure and ground state.", "The gap in r²SCAN+rVV10 is typically 20 to 30% too narrow, by our tests."], "caution": "Some of these results are doubtful; see the notes after them.", "values": {"refractive_index_at_long_wavelengths": 2.48, "electronic_permittivity": 6.16, "refractive_index_at_589_nm": 2.64, "refractive_index_at_589_nm_by_polarisation": {"across c": 2.67, "along c": 2.6}, "birefringence_at_long_wavelengths": 0.018, "birefringence_at_589_nm": 0.069, "abbe_number": null, "onset_of_direct_absorption_at_1_per_μm_eV": 2.36, "onset_above_band_gap_eV": 0.55, "onset_of_direct_absorption_at_10_per_μm_eV": 3.93, "direct_absorption_at_589_nm_per_μm": 0.026, "efficiency_of_an_ideal_solar_cell_0.5_μm_thick_by_direct_absorption_percent": 10.9}, "structure": {"cell": {"a": 3.557, "c": 5.87}, "sites": [["Si", "1a", 0, 0, 0], ["Se", "2g", 0, 0.5, 0.2483]], "relaxed_in": "r²SCAN+rVV10", "starting_structure": "a calculated one from the Alexandria database"}, "ground_state": {"method": "r²SCAN+rVV10", "program": "dft", "energy_above_hull_meV_per_atom": 62, "magnetic_order": "none"}, "notes_on_the_results": {"notes": ["Every transition is moved up by 0.55 eV, which makes the least direct gap 1.87 eV, as in HSE06. The band gap in HSE06 is 1.81 eV, and without phonons nothing is absorbed between the two.", "The transition across r²SCAN+rVV10's least direct gap, at R, is forbidden or nearly so: its Kane energy 2|p|²/m is under 0.01 eV. The first transition at that point whose mean Kane energy is 1 eV or more lies 1.70 eV higher.", "Direct absorption that is under 1 per μm, but can still matter in a thick piece, begins at the least direct gap of 1.87 eV.", "Some polarisation reaches 1 per μm at 2.34 eV, and at 2.95 eV all of them do, a spread of 0.60 eV. By axis, it is first reached at 2.34 eV across c and 2.95 eV along c.", "Up to 9 eV, the mean ε₂, smoothed by 0.1 eV, has peaks of 0.68 at 2.7 eV, 16 at 5.7 eV, 8.8 at 7.7 eV and 11 at 8.6 eV.", "Light of 589 nm lies above the direct gap, so the index there is the real part of a complex one, which we haven't tested and which can change fast with the wavelength. The mean index rises by 0.1328 from 656 to 486 nm, for an Abbe number of 12.4, which doesn't count, since the crystal absorbs at or near those wavelengths.", "Sunlight (AM1.5G) offers 19.4 mA/cm² above the band gap of 1.81 eV, of which a film 500 nm thick on a mirror, with no reflection at its front, absorbs 8.0 by direct transitions. With only the radiative loss of a perfect absorber with that gap, a film's efficiency would be 10.9%.", "The remaining notes are on the crystal's structure and ground state.", "The crystal's relaxation began in space group P1 with 3 atoms in the primitive cell, and ended within 0.03 Å of the higher symmetry of space group P-4m2.", "The crystal lies 62 meV per atom above another structure of this formula, one built by analogy with a form of SiS₂, in space group P2_1/c.", "Another structure of this formula, a measured one (COD 2107125) in space group Ibam, whose strongest bonds, judged by their lengths, form chains, lies 47 meV per atom below the crystal."]}, "run_times": {"this_property": ["HSE06 single point with band energies (3 atoms, 216 k-points, bands at 2 k-points): 13 s on 16 vCPUs (AMD EPYC).", "r²SCAN+rVV10 single point with independent-particle optics, 2 runs (3 atoms, 216 k-points): 11 s (1 k-point for the optics, 6 empty bands) and 34 s (15 empty bands, k·p interpolation between the k-points) on 4 vCPUs (AMD EPYC).", "Together these used 6.5 vCPU-minutes."]}}